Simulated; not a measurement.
{"formula": "CsErZnTe3", "space_group": "Cmcm", "property": "relaxed structure and ground state", "method": {"name": "r²SCAN0", "program": "our DFT code", "in_general": "The crystal is relaxed with density functional theory in our DFT code, a plane-wave PAW code, using r²SCAN0, a hybrid of r²SCAN with a quarter of exact exchange, with spin. DFT starts from a learned potential's guess (PET-MAD or PET-OMat) where that lies near the starting structure, and from the starting structure too where the guess goes far. A few collinear magnetic orders are tried wherever a moment survives, and the relaxation keeps the starting symmetry unless such an order lowers it. All this is at 0 K, for perfectly ordered crystals, without zero-point energy, spin–orbit coupling, a Hubbard U or long-range dispersion forces. Here r²SCAN relaxes each crystal first and searches its magnetic orders. r²SCAN0 then relaxes it again on a coarser k-mesh, and its energy is corrected to the usual mesh by the change that r²SCAN shows between the two. In HSE06, where we tested it, that leaves an error of about 2 meV per atom in an insulator, and up to 20 in a metal. Where both functionals give a crystal no moments and a gap of over 0.15 eV, and r²SCAN shows that the coarser mesh displaces its structure, that is corrected in the same way.", "caveats": ["Holding 4f in the core can leave false steps in formation energy against La and Lu, which keep it in the valence. We haven't measured them in r²SCAN0. A frozen 4f shell overstates the lanthanides' contraction. In our r²SCAN tests against measured cells, insulators' volumes were typically 2% too large with Pr or Nd and 1 to 2% too small with Dy to Tm, against 0.5% too large with Y, La or Lu.", "Spin–orbit coupling, which is left out, may narrow this gap. In our tests on 257 tellurides, pooled over methods from PBE and r²SCAN to hybrids and G₀W₀, it took 0.2 eV off the gap in the median, and up to 0.6.", "Our PAW files hold the 4f electrons of Er in the core, as those of a trivalent ion, so its 4f moments and levels are left out unless a method treats that shell by name."]}, "notes": ["Er is calculated as trivalent, with its 4f electrons held in the core, so their moment and levels are left out. Its PAW file is pslibrary's, regenerated by Quantum ESPRESSO 7.5's atomic code with an added f projector that was set by agreement with VASP.", "Holding 4f in the core can leave false steps in formation energy against La and Lu, which keep it in the valence. We haven't measured them in r²SCAN0. A frozen 4f shell overstates the lanthanides' contraction. In our r²SCAN tests against measured cells, insulators' volumes were typically 2% too large with Pr or Nd and 1 to 2% too small with Dy to Tm, against 0.5% too large with Y, La or Lu."], "structure": {"cell": {"a": 4.388, "b": 17.073, "c": 11.614}, "sites": [["Cs", "4c", 0, 0.2543, 0.25], ["Er", "4a", 0, 0, 0], ["Zn", "4c", 0, 0.5377, 0.25], ["Te", "4c", 0, 0.942, 0.25], ["Te", "8f", 0, 0.3816, 0.5572]], "relaxed_in": "r²SCAN0", "starting_structure": "a measured one from the Crystallography Open Database", "before_relaxation": {"space_group": "Cmcm", "cell": {"a": 4.36, "b": 16.706, "c": 11.534}, "sites": [["Cs", "4c", 0, 0.2552, 0.25], ["Er", "4a", 0, 0, 0], ["Zn", "4c", 0, 0.5398, 0.25], ["Te", "4c", 0, 0.9412, 0.25], ["Te", "8f", 0, 0.3779, 0.5552]]}}, "values": {"volume_Å3_per_atom": 36.26, "density_g_per_cm3": 5.71, "band_gap_eV": 3.05, "least_direct_gap_eV": 3.05, "magnetic_order_without_4f_moments": "none"}, "measured": ["Measured at 153 K: a = 4.360 Å, b = 16.706 Å and c = 11.534 Å (Yao et al., Inorganic Chemistry, 2004; COD 4312036). The relaxed volume is 3.6% larger. In the measured cell, the relaxed fractional coordinates put every atom within 0.07 Å of its measured place."], "notes_on_the_results": {"notes": ["Relaxed CsErZnTe₃: space group Cmcm, 12 atoms in the primitive cell, 36.26 Å³ per atom, 5.71 g/cm³", "Neighbours: Cs has 8 Te (2 at 3.88, 4 at 3.90 and 2 at 4.18 Å). Er has 6 Te (4 at 3.06 and 2 at 3.07 Å) [ErTe₆ octahedron]. Zn has 4 Te (2 at 2.63 and 2 at 2.73 Å) [ZnTe₄ tetrahedron, angles 107 to 117°]. Te1 has 2 Zn at 2.73 Å (107° apart), 2 Er at 3.07 Å and 2 Cs at 3.88 Å. Te2 has 1 Zn at 2.63 Å, 2 Er at 3.06 Å and 3 Cs (2 at 3.90 and 1 at 4.18 Å). The shortest Er–Zn distance is 3.70 Å.", "Formation energy: −1.439 eV per atom, from bcc Cs (space group Im-3m), hcp Er (space group P6_3/mmc), hcp Zn (space group P6_3/mmc) and trigonal Te (space group P3_121).", "Magnetism: no moments. Er's 4f moment is left out, since its 4f electrons are held in the core.", "r²SCAN had relaxed the crystal to 36.36 Å³ per atom.", "Band gap (r²SCAN0): 3.05 eV, direct, at Γ. Spin–orbit coupling, which is left out, may narrow this gap. In our tests on 257 tellurides, pooled over methods from PBE and r²SCAN to hybrids and G₀W₀, it took 0.2 eV off the gap in the median, and up to 0.6. On this structure r²SCAN's gap is 1.78 eV, and direct."]}, "run_times": {"this_calculation": ["Our DFT code, r²SCAN single point, 3 runs (12 atoms): from 11 s (20 k-points) to 24 s (24 k-points, spin-polarised) on 4 vCPUs (AMD EPYC), summing to 54 s.", "Our DFT code, r²SCAN relaxation (12 atoms, 24 k-points, 6 steps): 29 s on 4 vCPUs (AMD EPYC).", "Our DFT code, r²SCAN relaxation (12 atoms, 120 k-points, 3 steps): 27 s on 16 vCPUs (AMD EPYC).", "Our DFT code, r²SCAN0 relaxation (12 atoms, 20 k-points, 4 steps): 9.7 min on 16 vCPUs (AMD EPYC).", "Our DFT code, r²SCAN single point with band energies (12 atoms, 24 k-points, bands at 48 k-points): 9 s on 16 vCPUs (AMD EPYC).", "Our DFT code, r²SCAN single point with band energies (12 atoms, 24 k-points, bands at 4 k-points): 9 s on 4 vCPUs (AMD EPYC).", "Our DFT code, r²SCAN0 single point with band energies (12 atoms, 24 k-points, bands at 1 k-point): 2.0 min on 16 vCPUs (AMD EPYC).", "Together these used 3.4 vCPU-hours."]}}